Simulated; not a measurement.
{"formula": "AuSc6O12", "space_group": "R-3", "property": "Bader charges", "method": {"name": "r²SCAN, with Bader's analysis of the density", "program": "our DFT code", "known_error": "In our tests on over 100 crystals, our DFT code's and VASP's mean charges of an element differed by 0.01 e in the median, and by about 0.3 e at most, in perchlorates, where our DFT code's match a calculation with all the electrons."}, "notes": ["Sites are numbered by element in the order of the structure's list, and are given only where an element's atoms differ by 0.05 e or more.", "A Bader charge is not an oxidation state: in a salt it's usually smaller, and in an alloy it also counts how the atoms share the space.", "Our own script averages the atoms' charges, and gives any maximum of the density on a bond between two like atoms of a non-metal or metalloid to those atoms.", "Electrons between the atoms, as in an electride, count as an atom's unless the density has a maximum there.", "The values leave out spin–orbit coupling.", "The remaining notes are on the crystal's structure and ground state.", "Without a U, r²SCAN can turn an insulating oxide or halide with moments into a metal.", "r²SCAN can give a metal moments that are too large, or that the real one lacks, and can choose the wrong order."], "structure": {"cell": {"a": 9.257, "c": 8.688}, "sites": [["Au", "3a", 0, 0, 0], ["Sc", "18f", 0.0434, 0.2557, 0.6466], ["O", "18f", 0.0317, 0.2176, 0.3966], ["O", "18f", 0.0406, 0.2046, 0.8884]], "relaxed_in": "r²SCAN", "starting_structure": "a calculated one from the Alexandria database"}, "values": {"mean_charges_e": {"Au": 1.75, "Sc": 2.12, "O": -1.2}, "charges_of_unlike_sites_e": {"O1": -1.29, "O2": -1.12}, "mean_basin_volumes_Å3": {"Au": 12.2, "Sc": 8.4, "O": 12.7}}, "ground_state": {"method": "r²SCAN", "program": "our DFT code", "energy_above_hull_meV_per_atom": 91, "magnetic_order": "ferromagnetic"}, "notes_on_the_results": {"notes": ["The remaining notes are on the crystal's structure and ground state.", "The ground state's Fermi level lies about 0.2 eV below a gap of about 2.2 eV, with 1 hole between them for every 19 atoms."]}, "run_times": {"this_property": ["Our DFT code, r²SCAN single point with Bader charges (19 atoms, 8×8×8 k-mesh, spin-polarised): 56 s on 16 vCPUs (Intel Xeon)."]}}